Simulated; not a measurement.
{"material": "amorphous SiO₂/largely crystalline HfO₂ with an oxide layer of 75% Ca and 25% Sc", "family": "dipole layers between amorphous silica and largely crystalline hafnia", "design": {"dopant": "Ca", "codopant": "Sc", "share": 25}, "added_cations_1e14_per_cm2": {"Ca": 5.44, "Sc": 1.81}, "method": "Learned potentials made this structure. NEP89 quenched the two films, and PET-MAD relaxed them, and then, with every mass set to 25 u, melted the middle of the stack at 5000 K, held it at 3200 K for 4.5 ps, cooled it to 1400 K in 9 ps and then to 100 K, and relaxed it. r²SCAN at 500 eV (PAW, Γ point, dipole correction) then relaxed it for up to 12 steps, towards 0.12 eV/Å. Atoms tagged 0 stayed where the potentials put them, and those tagged 2 moved as one body. The undoped stacks' and crystalline oxides' values were calculated beforehand in the DFT code, with the same PAW files. A threshold shift is the vacuum step of a blank, which is the same stack with a layer of HfO₂, less this stack's.", "check_against_measurements": "This method missed its check: for six elements, differences between mean shifts were 0.32 V off, where 0.25 was allowed and predicting no change gives 0.44. That supports a large change's direction, and not its size. The other quantities are unchecked. No measured shift was compared for Ca. Measured with Sc alone, in other stacks: −0.05 V for a whole film of its oxide, with fixed charge taken out (Adachi et al., ECS Transactions 11(4), 157, 2007).", "limits": "There is no silicon channel, gate metal or fixed charge, and the layer was put at the interface by hand. The potentials have no explicit long-range electrostatics. PET-MAD's energies favour large dipoles more than r²SCAN's do, so it probably exaggerates differences between layers. The slab's free faces can set its gap. The melt's height is fixed by an assumed volume for each oxide, which the added thickness mostly repeats.", "note": "This is one small glass. Its step scatters from glass to glass by 0.6 to 1.2 V, depending on the layer, so only the mean of many is a prediction. A state's shares are as the DFT code divides it among the atoms, and another division would give other shares.", "zero_of_the_shifts": "The blank only adds HfO₂ to HfO₂, which should shift nothing, yet its vacuum step lies 0.26 ± 0.05 V from that of the stack with no layer, for an unknown cause. So the zero of these shifts is unsure by about that much, and those from the blank were mostly more negative than the measured ones.", "threshold_shift_of_all_cells_V": {"mean": -0.64, "standard_error": 0.078, "cells": 128, "mean_from_the_stack_with_no_layer": -0.376}, "r2SCAN": {"vacuum_step_hafnia_less_silica_eV": -1.912, "slab_gap_eV": 3.371, "highest_filled_state_shares": {"O": 0.94, "Si": 0.03, "Hf": 0.0, "Ca": 0.02, "Sc": 0.0}, "lowest_empty_state_shares": {"O": 0.39, "Si": 0.0, "Hf": 0.61, "Ca": 0.0, "Sc": 0.0}, "threshold_shift_V": 0.071, "largest_force_left_eV_per_angstrom": 0.2, "dopants": {"Ca": {"effective_coordination_number": 4.39, "oxygen_bond_angstrom": 2.331, "share_of_its_oxygens_on_Si": 0.64, "share_of_its_oxygens_on_Hf": 0.32}, "Sc": {"effective_coordination_number": 4.68, "oxygen_bond_angstrom": 2.047, "share_of_its_oxygens_on_Si": 0.62, "share_of_its_oxygens_on_Hf": 0.25}}, "Si_O_Si_bridges": 41, "oxygens_on_one_Si": 14, "O_O_bonds": 0}, "structure_from_the_learned_potentials": {"cell_angstrom": [10.5, 10.5, 29.0], "elements": "O Si O Si O O Si Si O Si O Si O O O O Si O O O O Si Si O O O Si O O O O O Si O O O O Si O O O O Si O O Si Si Si O O O Si O O Si O O O O O O Si Si O O O O O Si Si Si Si O Hf O O Hf O O O Hf Hf O O O Hf O Hf O Hf O O Hf O O O O Hf O O O O O Hf Hf O O Hf Hf O O Hf Hf O Hf O O Hf O O O O O O O O Hf O Hf O Hf O O O O O O Hf O O O Hf Hf Hf O O O Ca Sc Ca O O Sc Ca Ca Ca Ca O O O O", "tags": "00111000011111000101011110011001010101110110101111110011011000000000001111222222211212111121222212111111212122222222212111122221112212121111211111111111111111111", "positions_angstrom": [[10.264, 2.8, 5.641], [2.263, 7.018, 7.185], [3.882, 7.649, 13.59], [7.725, 1.235, 12.906], [3.558, 8.169, 10.977], [3.798, 2.827, 8.43], [10.419, 5.594, 7.681], [8.931, 3.667, 6.15], [3.517, 6.931, 6.182], [4.339, 8.598, 12.367], [5.243, 3.692, 10.517], [3.907, 2.897, 10.054], [6.22, 4.943, 12.669], [4.148, 10.196, 12.664], [2.628, 7.058, 8.766], [5.298, 7.05, 8.006], [6.586, 6.3, 8.598], [8.867, 0.126, 12.609], [7.691, 7.498, 8.663], [8.947, 6.883, 10.933], [1.378, 5.684, 7.002], [7.999, 8.136, 15.792], [0.282, 8.538, 14.788], [9.374, 2.382, 10.161], [0.514, 0.253, 11.205], [4.754, 1.205, 6.489], [3.985, 2.627, 6.826], [6.429, 0.946, 11.931], [9.167, 8.431, 14.709], [5.816, 10.239, 8.459], [1.142, 0.468, 6.271], [0.786, 9.304, 16.081], [9.658, 3.0, 8.711], [0.47, 1.466, 13.71], [2.437, 2.69, 6.277], [2.158, 4.341, 13.277], [10.167, 6.987, 8.457], [6.366, 4.717, 11.089], [2.528, 3.566, 10.652], [4.541, 2.223, 13.428], [7.506, 3.908, 5.363], [1.006, 8.24, 10.618], [4.767, 1.149, 12.26], [3.308, 9.922, 7.581], [0.03, 4.261, 11.733], [5.055, 7.336, 6.419], [0.342, 9.639, 10.064], [9.075, 7.547, 9.524], [6.182, 5.999, 10.125], [7.906, 4.297, 10.768], [9.283, 9.196, 9.756], [1.726, 4.447, 11.751], [1.452, 8.335, 6.677], [1.031, 9.946, 8.678], [2.352, 7.34, 10.33], [4.076, 1.469, 10.813], [5.306, 8.948, 6.195], [1.9, 6.025, 11.219], [5.904, 8.273, 12.137], [5.923, 6.235, 5.553], [10.247, 4.506, 8.863], [1.723, 9.815, 7.256], [6.281, 4.722, 6.125], [6.855, 5.044, 7.614], [4.933, 3.802, 6.197], [8.547, 2.899, 7.532], [9.44, 5.187, 6.46], [0.447, 2.175, 8.126], [0.943, 2.064, 6.556], [4.836, 10.209, 7.154], [0.019, 0.252, 12.781], [9.144, 3.465, 11.354], [4.788, 5.377, 14.838], [0.864, 9.226, 18.067], [0.635, 6.291, 23.573], [0.63, 8.733, 23.635], [9.384, 2.345, 23.212], [2.38, 6.34, 21.614], [4.13, 6.29, 23.572], [2.382, 1.093, 21.63], [2.381, 7.586, 23.204], [4.211, 3.756, 18.06], [0.559, 2.434, 19.452], [9.381, 9.065, 21.822], [7.71, 7.682, 19.718], [5.884, 2.345, 23.212], [4.1, 10.425, 20.044], [5.708, 1.243, 19.609], [5.689, 10.459, 18.069], [2.386, 6.456, 19.428], [5.878, 6.344, 21.614], [0.622, 3.489, 16.051], [0.634, 4.928, 22.096], [2.382, 3.811, 21.815], [7.632, 8.733, 23.637], [0.632, 3.49, 23.631], [7.578, 0.178, 19.924], [9.381, 7.589, 23.205], [6.143, 2.667, 18.306], [5.812, 5.18, 17.913], [8.582, 7.644, 17.269], [4.526, 2.951, 16.165], [2.458, 2.629, 17.86], [9.337, 6.413, 19.426], [4.132, 10.18, 22.113], [9.441, 10.084, 18.16], [9.384, 6.341, 21.618], [0.795, 3.897, 17.962], [7.633, 10.181, 22.115], [5.883, 3.816, 21.817], [7.633, 1.048, 23.59], [2.382, 2.343, 23.213], [0.632, 10.18, 22.113], [9.386, 3.811, 21.813], [7.635, 4.927, 22.094], [0.635, 1.046, 23.589], [4.13, 8.731, 23.633], [9.48, 1.114, 19.465], [4.133, 1.045, 23.588], [4.083, 2.465, 19.717], [4.108, 5.159, 19.893], [7.376, 3.699, 15.881], [0.733, 10.423, 19.939], [5.883, 9.069, 21.825], [7.635, 3.49, 23.627], [5.882, 1.097, 21.63], [5.881, 7.587, 23.204], [7.317, 9.553, 16.259], [7.502, 9.153, 18.288], [7.019, 7.119, 15.076], [4.132, 4.927, 22.096], [2.381, 9.066, 21.822], [7.61, 5.099, 19.882], [9.383, 1.092, 21.632], [0.454, 7.635, 19.253], [7.63, 6.293, 23.568], [2.46, 5.153, 17.824], [2.344, 1.365, 19.468], [0.685, 5.194, 19.919], [5.768, 7.954, 18.061], [4.131, 3.488, 23.629], [7.608, 4.071, 17.814], [4.109, 9.042, 18.499], [5.857, 6.471, 19.481], [2.519, 10.43, 18.037], [0.57, 9.317, 13.35], [2.553, 7.885, 17.886], [9.335, 2.749, 14.99], [5.771, 6.697, 13.694], [6.305, 1.237, 16.316], [8.736, 2.385, 18.135], [9.456, 5.041, 17.926], [5.636, 3.709, 14.614], [2.332, 2.514, 14.77], [10.453, 6.963, 12.422], [6.722, 9.47, 10.202], [2.721, 6.069, 14.875], [7.326, 1.452, 14.414], [4.081, 7.664, 19.926], [0.83, 7.064, 14.515], [8.551, 2.684, 12.647]]}, "structure_after_r2SCAN": {"cell_angstrom": [10.5, 10.5, 29.0], "elements": "O Si O Si O O Si Si O Si O Si O O O O Si O O O O Si Si O O O Si O O O O O Si O O O O Si O O O O Si O O Si Si Si O O O Si O O Si O O O O O O Si Si O O O O O Si Si Si Si O Hf O O Hf O O O Hf Hf O O O Hf O Hf O Hf O O Hf O O O O Hf O O O O O Hf Hf O O Hf Hf O O Hf Hf O Hf O O Hf O O O O O O O O Hf O Hf O Hf O O O O O O Hf O O O Hf Hf Hf O O O Ca Sc Ca O O Sc Ca Ca Ca Ca O O O O", "tags": "00111000011111000101011110011001010101110110101111110011011000000000001111222222211212111121222212111111212122222222212111122221112212121111211111111111111111111", "positions_angstrom": [[10.264, 2.8, 5.641], [2.263, 7.018, 7.185], [3.872, 7.776, 13.784], [7.726, 0.906, 12.786], [3.482, 7.966, 11.093], [3.798, 2.827, 8.43], [10.419, 5.594, 7.681], [8.931, 3.667, 6.15], [3.517, 6.931, 6.182], [4.267, 8.53, 12.418], [5.245, 3.643, 10.488], [3.901, 2.857, 10.034], [5.89, 4.993, 12.639], [4.076, 10.14, 12.573], [2.628, 7.058, 8.766], [5.298, 7.05, 8.006], [6.586, 6.3, 8.598], [8.894, -0.102, 12.323], [7.691, 7.498, 8.663], [8.869, 6.893, 10.907], [1.378, 5.684, 7.002], [8.066, 7.683, 15.491], [0.239, 8.426, 14.516], [9.25, 2.379, 10.129], [0.593, 0.262, 11.109], [4.754, 1.205, 6.489], [3.985, 2.627, 6.826], [6.436, 0.704, 11.782], [9.13, 8.218, 14.391], [5.816, 10.239, 8.459], [1.142, 0.468, 6.271], [0.586, 9.306, 15.785], [9.658, 3.0, 8.711], [0.325, 1.292, 13.657], [2.437, 2.69, 6.277], [2.206, 4.201, 13.216], [10.167, 6.987, 8.457], [6.286, 4.71, 11.111], [2.499, 3.474, 10.606], [4.8, 2.016, 13.399], [7.506, 3.908, 5.363], [0.952, 8.17, 10.58], [4.82, 1.012, 12.152], [3.308, 9.922, 7.581], [-0.016, 4.093, 11.776], [5.055, 7.336, 6.419], [0.345, 9.593, 10.037], [9.08, 7.556, 9.512], [6.19, 5.968, 10.113], [7.857, 4.303, 11.052], [9.284, 9.194, 9.714], [1.699, 4.325, 11.724], [1.452, 8.335, 6.677], [1.031, 9.946, 8.678], [2.272, 7.243, 10.338], [4.088, 1.425, 10.768], [5.306, 8.948, 6.195], [1.769, 5.892, 11.147], [5.833, 8.191, 12.18], [5.923, 6.235, 5.553], [10.247, 4.506, 8.863], [1.723, 9.815, 7.256], [6.281, 4.722, 6.125], [6.855, 5.044, 7.614], [4.933, 3.802, 6.197], [8.547, 2.899, 7.532], [9.44, 5.187, 6.46], [0.447, 2.175, 8.126], [0.943, 2.064, 6.556], [4.836, 10.209, 7.154], [0.011, 0.122, 12.63], [9.064, 3.321, 11.435], [4.683, 5.523, 14.918], [0.518, 9.005, 17.729], [0.321, 6.055, 23.157], [0.316, 8.496, 23.218], [9.07, 2.108, 22.796], [2.066, 6.104, 21.198], [3.816, 6.053, 23.155], [2.068, 0.856, 21.214], [2.066, 7.35, 22.787], [3.888, 3.555, 17.762], [0.259, 2.193, 19.143], [9.067, 8.829, 21.405], [7.391, 7.487, 19.284], [5.569, 2.108, 22.796], [3.839, 10.157, 19.616], [5.411, 0.968, 19.157], [5.384, 10.248, 17.529], [2.073, 6.251, 19.028], [5.564, 6.108, 21.198], [0.248, 3.334, 15.802], [0.32, 4.691, 21.68], [2.067, 3.574, 21.399], [7.318, 8.496, 23.22], [0.318, 3.253, 23.215], [7.259, -0.053, 19.474], [9.067, 7.352, 22.789], [5.861, 2.446, 17.944], [5.514, 4.958, 17.554], [8.676, 7.457, 17.042], [4.126, 2.898, 15.847], [2.123, 2.424, 17.518], [9.033, 6.242, 18.985], [3.818, 9.943, 21.696], [9.129, 9.942, 17.718], [9.07, 6.104, 21.201], [0.437, 3.683, 17.686], [7.319, 9.944, 21.699], [5.569, 3.579, 21.401], [7.319, 0.811, 23.173], [2.068, 2.106, 22.796], [0.318, 9.943, 21.697], [9.071, 3.574, 21.397], [7.321, 4.69, 21.678], [0.321, 0.809, 23.173], [3.816, 8.495, 23.217], [9.166, 0.91, 19.067], [3.819, 0.809, 23.172], [3.788, 2.196, 19.337], [3.8, 4.927, 19.509], [6.996, 3.336, 15.525], [0.386, 10.192, 19.536], [5.569, 8.833, 21.409], [7.321, 3.253, 23.211], [5.568, 0.86, 21.214], [5.567, 7.351, 22.787], [7.035, 8.91, 15.819], [7.213, 8.925, 17.822], [7.387, 6.402, 14.841], [3.817, 4.69, 21.68], [2.067, 8.829, 21.406], [7.313, 4.902, 19.481], [9.069, 0.855, 21.215], [0.24, 7.413, 18.953], [7.316, 6.056, 23.151], [2.164, 4.948, 17.443], [2.039, 1.132, 19.089], [0.376, 4.964, 19.505], [5.474, 7.714, 17.66], [3.817, 3.252, 23.212], [7.284, 3.846, 17.42], [3.811, 8.814, 18.046], [5.56, 6.257, 19.088], [2.2, 10.18, 17.699], [0.6, 9.186, 13.126], [2.27, 7.63, 17.382], [9.059, 2.217, 15.053], [5.734, 6.722, 13.762], [5.684, 1.094, 15.63], [8.548, 2.23, 17.712], [9.111, 4.845, 17.544], [5.331, 3.816, 14.406], [2.007, 2.5, 14.719], [10.283, 6.559, 12.422], [6.706, 9.348, 10.152], [2.7, 6.302, 15.274], [7.401, 0.798, 14.32], [3.75, 7.446, 19.484], [0.834, 6.955, 14.395], [8.446, 2.421, 12.645]]}, "run_times": ["melt and quench of 2 cells with the learned potential PET-MAD, 64 runs (161 atoms): 2,062 to 7,058 s each on 4 vCPUs (AMD EPYC, Intel Xeon).", "r²SCAN relaxation, 128 runs (161 atoms): 92 to 856 s each on 16 vCPUs (AMD EPYC, Intel Xeon).", "HSE06 single point, 4 runs (161 atoms): 427 to 442 s each on 16 vCPUs (AMD EPYC)."]}